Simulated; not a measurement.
{"formula": "TlCrP2S7", "space_group": "C2", "property": "orbital make-up of the electronic states", "method": {"name": "r²SCAN, with Löwdin's projections of the states", "program": "our DFT code", "known_error": "In our tests on 61 crystals, our DFT code and VASP agreed within 0.05 eV on a centre and 1 point on a share nine times in ten, but another choice of orbitals often changes a share by 10 to 60% of itself, and typically moves a centre by 0.1 eV, or by 0.3 for an early metal's d and 0.7 for a metal's p."}, "notes": ["Our DFT code projects the states on free atoms' orbitals, made orthogonal by Löwdin's method, and our own script averages over energy, so counts and shares are approximate.", "A shell's centre is the mean energy of the middle 80% of its filled states, over all its element's atoms, and its marks are the means around their 10% and 90% points. Its count includes its share of the bonds, so a formally empty shell has one too.", "Energies are from the valence-band top, and states are counted down to −17 eV. A shell may have gaps between its marks, so its centre is a mean and needn't be a level. Weight in a distant band can pull a mark far out, and the centre too.", "The shares of the highest filled and the lowest empty state are means over any states that are degenerate with them. Those within 0.3 eV can differ, since a flatter band nearby can outweigh that state.", "The rest of the states lies in shells that aren't named, such as most elements' outer s, or in no orbital, as between the atoms. Most metals' empty p shells aren't projected on, so their neighbours' counts and shares take in part of that weight.", "These states are calculated without spin–orbit coupling, which would split Tl 6p.", "The remaining notes are on the crystal's structure and ground state.", "r²SCAN can choose the wrong magnetic order, or give one to a crystal that really has none."], "caution": "The crystal's structure or ground state is in some doubt; see the notes after the results.", "values": {"filled_shells": {"Tl 6s": {"electrons_per_atom": 2.0, "centre_eV": -4.11, "lower_mark_eV": -5.5, "upper_mark_eV": -1.5}, "Tl 6p": {"electrons_per_atom": 0.7, "centre_eV": null, "lower_mark_eV": null, "upper_mark_eV": -0.9}, "Cr 3d": {"electrons_per_atom": 4.7, "centre_eV": -1.79, "lower_mark_eV": -4.8, "upper_mark_eV": -0.3}, "P 3p": {"electrons_per_atom": 2.8, "centre_eV": null, "lower_mark_eV": null, "upper_mark_eV": -3.7}, "S 3p": {"electrons_per_atom": 4.5, "centre_eV": -2.56, "lower_mark_eV": -6.2, "upper_mark_eV": -0.5}}, "shares_within_0.3_eV_of_the_valence_band_top_percent": {"S 3p": 68, "Cr 3d": 27, "Tl 6p": 1, "Tl 6s": 1, "P 3p": 1, "the rest": 3}, "shares_within_0.3_eV_of_the_conduction_band_bottom_percent": {"Cr 3d": 49, "S 3p": 33, "P 3p": 4, "Tl 6p": 3, "the rest": 11}, "shares_of_the_highest_filled_state_percent": {"S 3p": 80, "Cr 3d": 10, "Tl 6s": 7, "Tl 6p": 2, "the rest": 1}, "shares_of_the_lowest_empty_state_percent": {"Cr 3d": 52, "S 3p": 29, "Tl 6p": 4, "P 3p": 4, "the rest": 11}}, "structure": {"cell": {"a": 8.573, "b": 9.659, "c": 6.368, "beta": 96.98}, "sites": [["Tl", "2a", 0, 0, 0], ["Cr", "2b", 0, 0.6089, 0.5], ["P", "4c", 0.2022, 0.2625, 0.5787], ["S", "2b", 0, 0.1333, 0.5], ["S", "4c", 0.1453, 0.4366, 0.7259], ["S", "4c", 0.1628, 0.6373, 0.219], ["S", "4c", 0.1798, 0.779, 0.6762]], "relaxed_in": "r²SCAN", "starting_structure": "a calculated one from the Open Quantum Materials Database"}, "ground_state": {"method": "r²SCAN", "program": "our DFT code", "energy_above_hull_meV_per_atom": 0, "magnetic_order": "antiferromagnetic"}, "notes_on_the_results": {"notes": ["Part of Tl 6p lies far down, among the s bands, which pull its lower mark down to −14.0 eV, and can pull its centre too, which comes out at −4.19 eV, so neither is given as a value.", "Part of P 3p lies far down, among the s bands, which pull its lower mark down to −13.2 eV, and can pull its centre too, which comes out at −7.74 eV, so neither is given as a value.", "The remaining notes are on the crystal's structure and ground state.", "Without a U, the gap in r²SCAN of a compound with moments on an open d shell can be several times too narrow."]}, "run_times": {"this_property": ["Our DFT code, r²SCAN single point with density of states (22 atoms, 36 k-points, 378-point k-mesh for the density of states, spin-polarised): 2.8 min on 16 vCPUs (Intel Xeon)."]}}